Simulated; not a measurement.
{"formula": "Ti27CuP16", "space_group": "Cm", "property": "relaxed structure and formation energy", "method": {"name": "r²SCAN", "program": "dft", "known_error": "On compounds other than oxides and halides in our tests, it missed measured formation enthalpies by 0.06 eV per atom and volumes by 1.6% on average. Its competing phases and elements may have used any of our builds. Put on one zero, their energies agreed within 0.13 meV per atom in nine of ten, but about one magnetic run in fifty ended in another state."}, "notes": ["A learned potential took the relaxation's first steps, and DFT finished it. No distortion of lower symmetry was looked for, except any that an order of spins or orbitals brings, so the crystal may be unstable against one.", "The hull is built from a list of measured and predicted phases of these elements, in the same method. Most of those were relaxed by a learned potential and then loosely by DFT, which in a few left the potential's cell as it was.", "In our tests the cohesive energies of 22 transition metals missed by 0.4 eV per atom on average, and a compound carries its elements' errors in proportion.", "The states at the Fermi level are averaged over about 0.1 eV.", "A label such as Ti1 counts that element's sites, in the structure's order.", "The formation energy is relative to ω-Ti (lower in r²SCAN than its usual form), fcc Cu and black P (measured enthalpies usually start from red P or else from white P, which lies higher).", "Our list of phases has no other structure of this formula, so none was compared.", "The relaxed crystal is itself among the listed phases, one from the Materials Project."], "caution": "Some of these results are doubtful; see the notes after them.", "values": {"formation_energy_eV_per_atom": -1.202, "energy_above_hull_meV_per_atom": 7, "cohesive_energy_eV_per_atom": 5.4, "band_gap_eV": 0.0, "states_at_fermi_level_per_eV_per_atom": 0.61, "unenhanced_sommerfeld_coefficient_mJ_per_K2_per_mol_of_atoms": 1.44, "density_g_per_cm3": 4.74, "volume_Å3_per_atom": 14.73, "magnetic_order": "ferromagnetic", "kind_of_order_is_decided_in_this_method": false, "net_moment_μB_per_formula_unit": 1.3, "dimensions_of_bonding": 3, "is_polar": true, "nearest_neighbours_Å": {"Cu–P": 2.3, "Ti–P": 2.39}, "neighbours": {"Ti1, Ti5, Ti6, Ti10, Ti11 and Ti23": "5 P at 2.39 to 2.56 Å and 10 Ti at 2.78 to 3.40 Å", "Ti2": "5 P (1 at 2.42, 2 at 2.51 and 2 at 2.57 Å), 9 Ti at 2.76 to 3.40 Å and 1 Cu at 2.95 Å", "Ti3, Ti4 and Ti17": "4 P at 2.43 to 2.65 Å and 10 Ti (8 at 2.79 to 3.03 and 2 at 3.40 Å)", "Ti7 and Ti26": "5 P at 2.53 to 2.70 Å and 12 Ti at 2.93 to 3.40 Å", "Ti8": "5 P (2 at 2.55, 2 at 2.57 and 1 at 2.70 Å), 11 Ti at 2.94 to 3.40 Å and 1 Cu at 3.01 Å", "Ti9, Ti24 and Ti25": "4 P at 2.43 to 2.66 Å and 10 Ti at 2.78 to 3.40 Å", "Ti12, Ti13, Ti20 and Ti21": "5 P at 2.50 to 2.78 Å and 11 Ti at 2.99 to 3.49 Å", "Ti14, Ti15 and Ti18": "5 P (4 at 2.52 to 2.58 and 1 at 2.99 to 3.04 Å) and 11 Ti at 2.82 to 3.40 Å", "Ti16": "4 P at 2.47 to 2.64 Å and 10 Ti at 2.76 to 3.40 Å", "Ti19": "5 P (2 at 2.57, 2 at 2.60 and 1 at 2.84 Å), 2 Cu at 2.83 Å and 9 Ti at 2.90 to 3.49 Å", "Ti22": "5 P (1 at 2.46, 2 at 2.50 and 2 at 2.53 Å), 2 Cu at 2.86 Å and 8 Ti at 3.01 to 3.40 Å", "Ti27": "5 P (2 at 2.53, 2 at 2.54 and 1 at 2.72 Å), 2 Cu at 2.83 Å and 10 Ti at 2.99 to 3.40 Å", "Cu": "4 P (2 at 2.30, 1 at 2.38 and 1 at 2.90 Å) and 8 Ti at 2.83 to 3.01 Å", "P1, P2 and P15": "7 Ti at 2.39 to 2.52 Å", "P3, P7, P13 and P14": "9 Ti at 2.43 to 2.99 Å", "P4": "8 Ti at 2.50 to 2.73 Å and 1 Cu at 2.90 Å", "P5": "1 Cu at 2.38 Å and 7 Ti at 2.47 to 2.57 Å", "P6, P11 and P12": "8 Ti at 2.44 to 2.56 Å", "P8 and P9": "9 Ti (8 at 2.44 to 2.70 and 1 at 3.03 to 3.04 Å)", "P10": "2 Cu at 2.30 Å and 7 Ti at 2.51 to 2.84 Å", "P16": "7 Ti at 2.42 to 2.57 Å"}, "shortest_distances_of_other_pairs_Å": {"Cu–Cu": 3.4}, "lowest_mixture_of_other_formulas": [{"formula": "Ti7P4", "space_group": "C2/m", "share_of_atoms": 0.75, "formation_energy_eV_per_atom": -1.225, "structure_is_from": "the Materials Project"}, {"formula": "Ti3P2", "space_group": "Pnma", "share_of_atoms": 0.227, "formation_energy_eV_per_atom": -1.274, "structure_is_by_analogy": true}, {"formula": "Cu", "share_of_atoms": 0.023}], "energy_above_that_mixture_meV_per_atom": 7}, "structure": {"cell": {"a": 14.447, "b": 3.405, "c": 27.237, "beta": 104.64}, "sites": [["Ti", "2a", 0, 0, 0], ["Ti", "2a", -0.0012, 0, 0.5005], ["Ti", "2a", 0.0033, 0, 0.8309], ["Ti", "2a", 0.0048, 0, 0.3333], ["Ti", "2a", 0.0059, 0, 0.6627], ["Ti", "2a", 0.0064, 0, 0.1633], ["Ti", "2a", 0.1824, 0, 0.103], ["Ti", "2a", 0.1813, 0, 0.6003], ["Ti", "2a", 0.1983, 0, 0.9849], ["Ti", "2a", 0.2096, 0, 0.2291], ["Ti", "2a", 0.2086, 0, 0.7274], ["Ti", "2a", 0.343, 0, 0.3486], ["Ti", "2a", 0.3432, 0, 0.8469], ["Ti", "2a", 0.4327, 0, 0.2483], ["Ti", "2a", 0.4325, 0, 0.7461], ["Ti", "2a", 0.4997, 0, 0.5803], ["Ti", "2a", 0.5033, 0, 0.0817], ["Ti", "2a", 0.5739, 0, 0.9152], ["Ti", "2a", 0.5805, 0, 0.4202], ["Ti", "2a", 0.664, 0, 0.3151], ["Ti", "2a", 0.6638, 0, 0.8148], ["Ti", "2a", 0.7947, 0, 0.4369], ["Ti", "2a", 0.7978, 0, 0.9346], ["Ti", "2a", 0.8084, 0, 0.1788], ["Ti", "2a", 0.8064, 0, 0.6774], ["Ti", "2a", 0.8242, 0, 0.0606], ["Ti", "2a", 0.8237, 0, 0.5619], ["Cu", "2a", 0.1985, 0, 0.4925], ["P", "2a", 0.064, 0, 0.2567], ["P", "2a", 0.0647, 0, 0.7558], ["P", "2a", 0.1822, 0, 0.8856], ["P", "2a", 0.1827, 0, 0.3843], ["P", "2a", 0.3669, 0, 0.5026], ["P", "2a", 0.3728, 0, 0.0028], ["P", "2a", 0.3738, 0, 0.6328], ["P", "2a", 0.3752, 0, 0.1332], ["P", "2a", 0.6314, 0, 0.0304], ["P", "2a", 0.6299, 0, 0.5278], ["P", "2a", 0.6323, 0, 0.6587], ["P", "2a", 0.6338, 0, 0.1609], ["P", "2a", 0.825, 0, 0.2783], ["P", "2a", 0.8244, 0, 0.7763], ["P", "2a", 0.9418, 0, 0.9062], ["P", "2a", 0.9436, 0, 0.4088]], "relaxed_in": "r²SCAN", "before_relaxation": {"source": "a calculated one from the Materials Project", "space_group": "Cm", "cell": {"a": 14.506, "b": 3.408, "c": 27.256, "beta": 104.63}, "sites": [["Ti", "2a", 0, 0, 0], ["Ti", "2a", 0.0003, 0, 0.4996], ["Ti", "2a", 0.0028, 0, 0.8311], ["Ti", "2a", 0.0038, 0, 0.3323], ["Ti", "2a", 0.0052, 0, 0.6623], ["Ti", "2a", 0.0057, 0, 0.1624], ["Ti", "2a", 0.1814, 0, 0.1023], ["Ti", "2a", 0.1819, 0, 0.6001], ["Ti", "2a", 0.1984, 0, 0.9848], ["Ti", "2a", 0.2089, 0, 0.2282], ["Ti", "2a", 0.2088, 0, 0.7277], ["Ti", "2a", 0.3424, 0, 0.3475], ["Ti", "2a", 0.3428, 0, 0.8471], ["Ti", "2a", 0.4323, 0, 0.2465], ["Ti", "2a", 0.4332, 0, 0.7466], ["Ti", "2a", 0.5006, 0, 0.5796], ["Ti", "2a", 0.5028, 0, 0.0811], ["Ti", "2a", 0.5729, 0, 0.9159], ["Ti", "2a", 0.5794, 0, 0.4192], ["Ti", "2a", 0.6629, 0, 0.3143], ["Ti", "2a", 0.6635, 0, 0.8152], ["Ti", "2a", 0.7943, 0, 0.4356], ["Ti", "2a", 0.797, 0, 0.9342], ["Ti", "2a", 0.8074, 0, 0.1778], ["Ti", "2a", 0.8066, 0, 0.6773], ["Ti", "2a", 0.8243, 0, 0.0601], ["Ti", "2a", 0.8245, 0, 0.5609], ["Cu", "2a", 0.1986, 0, 0.4906], ["P", "2a", 0.0633, 0, 0.2559], ["P", "2a", 0.0645, 0, 0.7559], ["P", "2a", 0.1808, 0, 0.8858], ["P", "2a", 0.1816, 0, 0.3834], ["P", "2a", 0.3684, 0, 0.5014], ["P", "2a", 0.3727, 0, 0.0022], ["P", "2a", 0.3734, 0, 0.6319], ["P", "2a", 0.3747, 0, 0.1326], ["P", "2a", 0.6313, 0, 0.0299], ["P", "2a", 0.6313, 0, 0.5276], ["P", "2a", 0.6322, 0, 0.6587], ["P", "2a", 0.6329, 0, 0.1602], ["P", "2a", 0.8249, 0, 0.277], ["P", "2a", 0.8246, 0, 0.7764], ["P", "2a", 0.9413, 0, 0.9064], ["P", "2a", 0.9428, 0, 0.4079]]}}, "notes_on_the_results": {"notes": ["Through its 4 to 5 P, each Ti shares a face with 0 to 1 Ti, edges with 7 to 12 Ti and 0 to 2 Cu, and corners with 11 to 15 Ti (Ti–P–Ti 88 to 145°) and 0 to 4 Cu. Through its 4 P, Cu shares edges with 8 Ti, and corners with 13 Ti and 2 Cu (Cu–P–Cu 96°).", "The magnetic order is undecided, since the lowest states are too close to rank with confidence. DFT often gives a metal weak moments that the real one lacks, so this one's may not be real."]}, "run_times": {"relaxation_and_ground_state": ["The learned potential PET-MAD, first guess at the structure, which DFT may not use (44 atoms): 14 s on 4 vCPUs (Intel Xeon).", "r²SCAN single point, 6 runs (44 atoms): from 80 s (48 k-points, light settings) to 11 min (96 k-points, spin-polarised, light settings) on 4 vCPUs, summing to 33 min.", "r²SCAN single point, 10 runs (spin-polarised): from 90 s (44 atoms, 80 k-points, light settings) to 14 min (88 atoms, 40 k-points, light settings) on 16 vCPUs, summing to 67 min.", "r²SCAN relaxation (44 atoms, 90 k-points, spin-polarised, 6 steps): 15 s on one H100 GPU.", "r²SCAN single point with band energies (44 atoms, 160 k-points, bands at 96 k-points, spin-polarised): 4.4 min on 16 vCPUs (AMD EPYC).", "Together these used 21 vCPU-hours and 15 s of an H100."]}}